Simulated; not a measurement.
{"formula": "Y3Rh9Zn3Si2", "space_group": "P-62m", "property": "optical response and colour of a metal", "method": {"name": "r²SCAN", "program": "dft", "known_error": "In our tests on 21 metals, its reflectance near 633 nm missed the measured one by 4 percentage points in the median, but by 19 to 28 in copper, TiN and AuAl₂, and in an earlier test by 38 in VN."}, "notes": ["The spectrum is that of independent particles, without local fields or spin–orbit coupling. The free electrons' damping isn't calculated, but taken as 0.1 eV. The transitions between bands are smeared by 0.1 eV, and their lifetimes, which would smooth peaks and dips, are left out.", "A reflectance is a flat surface's at normal incidence, and the colour is that of its mirror reflection in daylight. They and ε are means over polarisations. The film is free-standing and has that mean ε, and the sunlight is AM1.5G. The sphere is far smaller than the wavelength, and a value for a range is a mean over photon energy.", "The lowest plasmon is taken as the first energy at which ε₁ rises through zero with an ε₂ under 2, or under 5 if that zero is sharp. The strongest peak of energy loss can lie far higher. Over 8 eV ε₁ often grazes zero, so the plasmon can be many eV wide, and another zero could have counted. Its energy hasn't been tested against measurement."], "structure": {"cell": {"a": 9.617, "c": 3.319}, "sites": [["Y", "3f", 0.3949, 0, 0], ["Rh", "3g", 0.1646, 0, 0.5], ["Rh", "6k", 0.1778, 0.7026, 0.5], ["Zn", "3f", 0.7647, 0, 0], ["Si", "2c", "1/3", "2/3", 0]], "relaxed_in": "r²SCAN", "starting_structure": "a guess, made by putting other elements into another crystal's structure, and relaxing or resizing it with learned potentials"}, "values": {"unscreened_plasma_energy_of_free_electrons_eV": 2.85, "polarisation_of_plasmon_and_onset": "none, as they are those of the mean ε", "lowest_plasmon_eV": 14.26, "interband_onset_eV": null, "reflectance_percent": {"450 nm": 47, "550 nm": 54, "633 nm": 55, "650 nm": 55}, "permittivity_at_633_nm": {"ε1": -0.93, "ε2": 22}, "interband_ε2": {"0.5 eV": 108, "0.75 eV": 52, "1 eV": 34, "1.25 eV": 28, "1.5 eV": 19, "2 eV": 21, "3 eV": 12, "5 eV": 8.2}, "plasmonic_quality_−ε1/ε2_at_633_nm": 0.04, "colour_CIELAB": {"L*": 78, "a*": -1, "b*": 6, "C*": 6}, "sunlight_absorbed_by_an_opaque_piece_percent": 42, "daylight_through_a_10_nm_film_percent": 25, "width_of_hyperbolic_range_eV": 0.0, "absorption_of_a_small_sphere_in_water_um2_per_um3": {"400 to 700 nm": 17, "700 to 1350 nm": 6.0}, "mean_interband_ε2_from_800_to_2500_nm": 42}, "ground_state": {"method": "r²SCAN", "program": "dft", "energy_above_hull_meV_per_atom": 5, "magnetic_order": "none"}, "notes_on_the_results": {"notes": ["The free electrons' plasma energy is 2.85 eV (2.8 across c and 2.9 along c). The mean ε₁ first rises through zero at 0.24 eV, but with an ε₂ of 185 that is too damped to count as a plasmon. The lowest zero that is sharp, or has little loss, is the plasmon at 14.26 eV.", "The mean ε₂ of the transitions between bands is already over 1 at 0.3 eV, the lowest energy that is looked at, so no onset is given. A clear window, in which it stays under 1 just above the plasmon, is looked for only where the plasmon lies under 5 eV.", "At 633 nm, by axis, ε is 1.4 + 19i across c and −5.6 + 27i along c. Depending on the polarisation, it reflects 52% across c and 62% along c, a contrast of 11 points by the unrounded values.", "The absorption of a small sphere of it in water has no strong, clear peak between 0.5 and 5 eV, but rises to 57 μm² per μm³ by 5 eV. The sphere's plasmon needs ε₁ near −3.5 and a small ε₂.", "From 4.23 eV to 4.93 eV, ε₁ is negative for one polarisation and positive for another, and that is the widest of several such stretches. But to count as hyperbolic it has to be larger in size than ε₂ in both, and no such range is 0.05 eV wide. Within that stretch it comes nearest at 4.41 eV, where ε is 1.3 + 8.1i across c and −1.6 + 9.9i along c."]}, "run_times": {"this_property": ["r²SCAN single point with independent-particle optics (17 atoms, 325 k-points, 256 bands, k·p interpolation between the k-points): 4.2 min on 4 vCPUs (AMD EPYC)."]}}